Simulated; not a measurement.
{"formula": "Sc4Ru2Zn", "space_group": "R-3m", "property": "Mössbauer parameters", "of": {"nucleus": "99Ru"}, "method": {"name": "r²SCAN", "program": "dft", "known_error": "In our tests its isomer shifts missed 11 measured ones by 0.06 mm/s on average, of a range of 1.9."}, "notes": ["The parameters are for atoms at rest. Velocities are for the γ ray of 89.4 keV. The coupling is eQVzz, for the excited level's tabulated quadrupole moment Q of +231 mb (Stone, IAEA, INDC(NDS)-0833, 2021).", "The isomer shift is against Ru metal, from the density at the nucleus by a straight line that is fitted to the measured shifts of 11 sites. Four of those are complex ions, which we calculated in salts of our own choice. We haven't compared this nucleus's calculated couplings with measured ones."], "structure": {"cell": {"a": 4.576, "c": 21.715}, "sites": [["Sc", "6c", 0, 0, 0.1303], ["Sc", "6c", 0, 0, 0.3821], ["Ru", "6c", 0, 0, 0.2546], ["Zn", "3a", 0, 0, 0]], "relaxed_in": "r²SCAN", "starting_structure": "a calculated one from the Alexandria database"}, "values": {"sites": {"Ru": {"isomer_shift_mm_per_s": 0.25, "quadrupole_coupling_mm_per_s": 0.14, "Vzz_1e21_V_per_m2": 1.83, "asymmetry": 0, "Vzz_axis": "along c (towards a neighbouring Sc)"}}}, "ground_state": {"method": "r²SCAN", "program": "dft", "energy_above_hull_meV_per_atom": 108, "magnetic_order": "none"}, "notes_on_the_results": {"notes": ["By Löwdin's projections, Ru's d orbitals hold 7.74 electrons, and dxy + dx²−y² − (dxz + dyz)/2 − dz² is −0.01, with z along the axis of Vzz. These counts move charge from anions to cations, so they compare only between sites with like neighbours, and to about 0.03 electron. A positive imbalance makes Vzz more positive, but uneven p orbitals, which aren't counted, often outweigh it."]}, "run_times": {"this_property": ["r²SCAN single point with electric field gradients (7 atoms, 2,916 k-points): 13 s on 16 vCPUs (AMD EPYC).", "r²SCAN single point with electric field gradients (7 atoms, 1,372 k-points): 16 s on 4 vCPUs (AMD EPYC).", "r²SCAN single point (7 atoms, 864 k-points): 17 s on 4 vCPUs (AMD EPYC).", "Together these used 5.7 vCPU-minutes."]}}